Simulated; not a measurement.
{"formula": "Ca5YGa6", "space_group": "Immm", "property": "optical response and colour of a metal", "method": {"name": "r²SCAN", "program": "dft", "known_error": "In our tests on 21 metals, its reflectance near 633 nm missed the measured one by 4 percentage points in the median, but by 19 to 28 in copper, TiN and AuAl₂, and in an earlier test by 38 in VN."}, "notes": ["The spectrum is that of independent particles, without local fields or spin–orbit coupling. The free electrons' damping isn't calculated, but taken as 0.1 eV. The transitions between bands are smeared by 0.1 eV, and their lifetimes, which would smooth peaks and dips, are left out.", "A reflectance is a flat surface's at normal incidence, and the colour is that of its mirror reflection in daylight. They and ε are means over polarisations. The film is free-standing and has that mean ε, and the sunlight is AM1.5G. The sphere is far smaller than the wavelength, and a value for a range is a mean over photon energy. The dip is the lowest clear local minimum from 390 to 750 nm, and its place is only rough.", "The lowest plasmon is taken as the first energy at which ε₁ rises through zero with an ε₂ under 2, or under 5 if that zero is sharp. The strongest peak of energy loss can lie far higher. Over 8 eV ε₁ often grazes zero, so the plasmon can be many eV wide, and another zero could have counted. Its energy hasn't been tested against measurement."], "values": {"unscreened_plasma_energy_of_free_electrons_eV": 4.79, "least_unscreened_plasma_energy_over_polarisations_eV": 4.51, "polarisation_of_plasmon_and_onset": "along c", "lowest_plasmon_eV": 11.48, "interband_onset_eV": null, "reflectance_percent": {"450 nm": 60, "550 nm": 61, "633 nm": 60, "650 nm": 60}, "permittivity_at_633_nm": {"ε1": -6.7, "ε2": 18}, "dip_in_reflectance": {"wavelength_nm": 500, "reflectance_percent": 57}, "interband_ε2": {"0.5 eV": 66, "0.75 eV": 30, "1 eV": 18, "1.25 eV": 16, "1.5 eV": 19, "2 eV": 18, "3 eV": 9.7, "5 eV": 4.4}, "plasmonic_quality_−ε1/ε2_at_633_nm": 0.37, "colour_CIELAB": {"L*": 82, "a*": 1, "b*": 1, "C*": 2}, "sunlight_absorbed_by_an_opaque_piece_percent": 35, "daylight_through_a_10_nm_film_percent": 27, "width_of_hyperbolic_range_eV": 0.0, "absorption_of_a_small_sphere_in_water_um2_per_um3": {"400 to 700 nm": 19, "700 to 1350 nm": 6.5}, "mean_interband_ε2_from_800_to_2500_nm": 25}, "structure": {"cell": {"a": 5.183, "b": 7.15, "c": 15.524}, "sites": [["Ca", "2a", 0, 0, 0], ["Ca", "4i", 0, 0, 0.3239], ["Ca", "4j", 0.5, 0, 0.1618], ["Y", "2d", 0.5, 0, 0.5], ["Ga", "4h", 0, 0.2286, 0.5], ["Ga", "8l", 0, 0.2645, 0.1635]], "relaxed_in": "r²SCAN", "starting_structure": "a calculated one from the Alexandria database"}, "ground_state": {"method": "r²SCAN", "program": "dft", "energy_above_hull_meV_per_atom": 62, "magnetic_order": "none"}, "notes_on_the_results": {"notes": ["The free electrons' plasma energy is 4.79 eV (4.8 along a, 4.5 along b and 5.1 along c). The plasmon is given for light polarised along c, where the crystal conducts best. With the transitions between bands, the lowest plasmon lies at 11.48 eV, where that polarisation's ε₁ rises through zero and ε₂, with the free electrons' part, is 0.41.", "Up to 8 eV, the mean ε₂ of the transitions between bands has local peaks of 20 at 1.6 eV and 5.4 at 5.4 eV. For light polarised along c, the ε₂ of the transitions between bands is already over 1 at 0.3 eV, the lowest energy that is looked at, so no onset is given. A clear window, in which it stays under 1 just above the plasmon, is looked for only where the plasmon lies under 5 eV.", "The absorption of a small sphere of it in water has no strong, clear peak between 0.5 and 5 eV, but rises to 94 μm² per μm³ by 5 eV. The sphere's plasmon needs ε₁ near −3.5 and a small ε₂."]}, "run_times": {"this_property": ["r²SCAN single point with independent-particle optics (12 atoms, 192 k-points, 96-point k-mesh for the optics, 182 bands, k·p interpolation between the k-points): 2.2 min on 4 vCPUs (AMD EPYC)."]}}